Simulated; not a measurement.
{"formula": "Zn2SnO4", "space_group": "Cmmm", "property": "band gap", "method": {"name": "HSE06, without phonons or spin–orbit coupling, but for the values that name the coupling", "program": "dft", "known_error": "In our tests on 31 oxides and halides of Zn, Cd, Ga, In, Ge, Sn or Sb, HSE06's gap was nearly always narrower than the measured one, by 0.55 eV on average."}, "notes": ["The change that spin–orbit coupling makes to the gap is from HSE06 made self-consistent with it.", "Coordinates of k are in the reciprocal axes of the conventional cell."], "caution": "The crystal's structure or ground state is in some doubt; see the notes after the results.", "structure": {"cell": {"a": 5.701, "b": 8.912, "c": 3.222}, "sites": [["Zn", "4i", 0, 0.163, 0], ["Sn", "2c", 0.5, 0, 0.5], ["O", "4g", 0.2533, 0, 0], ["O", "4j", 0, 0.2759, 0.5]], "relaxed_in": "r²SCAN", "starting_structure": "a guess, made by putting other elements into another crystal's structure, and relaxing or resizing it with learned potentials"}, "values": {"band_gap_eV": 2.49, "gap_type": "indirect", "valence_top_at": "zone-boundary point k = (0, 0, 0.5)", "conduction_bottom_at": "Γ", "least_direct_gap_eV": 2.59, "least_direct_gap_at": "Γ", "band_gap_with_spin_orbit_eV": 2.49, "least_direct_gap_with_spin_orbit_eV": 2.59}, "ground_state": {"method": "r²SCAN", "program": "dft", "energy_above_hull_meV_per_atom": 51, "band_gap_eV": 1.33, "band_gap_with_spin_orbit_eV": 1.33, "magnetic_order": "none"}, "notes_on_the_results": {"notes": ["The remaining notes are on the crystal's structure and ground state.", "Another structure of this formula, one from the Materials Project in space group Imma, lies 32 meV per atom below the crystal."]}, "run_times": {"this_property": ["HSE06 single point with band energies, 2 runs (7 atoms): 6 s (54 k-points, bands at 1 k-point) and 8 s (225 k-points, bands at 6 k-points) on 16 vCPUs (AMD EPYC).", "HSE06+SOC single point with band energies (7 atoms, 54 k-points, bands at 1 k-point): 28 s on 16 vCPUs (AMD EPYC).", "Together these used 11 vCPU-minutes."]}}